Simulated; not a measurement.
{"formula": "Tl3AtBr2", "space_group": "Immm", "property": "electric field gradients and quadrupole couplings", "method": {"name": "r²SCAN+rVV10", "program": "dft", "known_error": "In our tests on 74 crystals, 83 quadrupole couplings of various elements lay typically 10% from the measured ones, and within 25% four times in five, though small ones can be far off."}, "notes": ["The gradients are for atoms at rest. Vzz is the tensor's principal value of largest size. A coupling is the size of eQVzz/h, for the isotope's tabulated quadrupole moment Q (Stone, IAEA, INDC(NDS)-0833, 2021). A site's number counts its element's sites in the structure's order.", "Spin–orbit coupling is left out, which can move the gradients at and beside Tl and At. In our tests it moved some heavy elements' by next to nothing, and Bi's in Bi₂Se₃ by over half.", "We haven't compared a gradient at Tl1, Tl2 and At with measurement, so the known error doesn't cover it.", "The remaining notes are on the crystal's structure and ground state.", "Nearly all the compounds of At from which the hull is built are copies of like elements' compounds, so a missing competing phase is likelier than usual.", "Spin–orbit coupling, left out unless a result names it, is strong in At. In our r²SCAN tests it raised four astatides' formation energies by 0.2 eV per At atom, lowered KAtF₄'s by as much, and narrowed the astatides' gaps by up to 0.9 eV.", "Without spin–orbit coupling, the gap in r²SCAN+rVV10 of a halide of Tl or Pb is typically about 10% too narrow.", "With spin–orbit coupling a gap in r²SCAN+rVV10 is usually too narrow, so it needn't be nearer the real one than the gap without."], "caution": "Some of these results are doubtful; see the notes after them.", "values": {"sites": {"Tl1": {"Vzz_1e21_V_per_m2": -11.7, "asymmetry": 0.14}, "Tl2": {"Vzz_1e21_V_per_m2": 7.02, "asymmetry": 0.01}, "At": {"Vzz_1e21_V_per_m2": -6.21, "asymmetry": 0.82}, "Br": {"Vzz_1e21_V_per_m2": 1.1, "asymmetry": 0.55, "Vzz_axis": "along a", "isotope": "79Br", "quadrupole_coupling_size_MHz": 8.22, "highest_NQR_line_MHz": 4.32}}}, "structure": {"cell": {"a": 4.795, "b": 6.797, "c": 14.227}, "sites": [["Tl", "2a", 0, 0, 0], ["Tl", "4i", 0, 0, 0.3183], ["At", "2d", 0.5, 0, 0.5], ["Br", "4j", 0.5, 0, 0.1618]], "relaxed_in": "r²SCAN+rVV10", "starting_structure": "a guess, made by putting other elements into another crystal's structure, with its cell estimated from like compounds, by learned potentials and a fit to DFT's volumes"}, "ground_state": {"method": "r²SCAN+rVV10", "program": "dft", "energy_above_hull_meV_per_atom": 40, "magnetic_order": "none"}, "notes_on_the_results": {"notes": ["By Löwdin's projections, Br's p orbital along the axis of Vzz holds 1.78 electrons, and the two across it 1.80 each on average. These counts move charge from anions to cations, so they compare only between sites with like neighbours, and to about 0.03 electron. In our tests an imbalance of under 0.2 electron followed the gradient poorly.", "Where the asymmetry is near 1, Vzz's sign and axis say little."]}, "run_times": {"this_property": ["r²SCAN+rVV10 single point with electric field gradients (6 atoms, 160 k-points): 32 s on 4 vCPUs (Intel Xeon).", "r²SCAN+rVV10 single point (6 atoms, 160 k-points): 12 s on 4 vCPUs (AMD EPYC).", "Together these used 2.9 vCPU-minutes."]}}